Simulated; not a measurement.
{"formula": "Li2CdPuCl8", "space_group": "P2/m", "property": "relaxed structure and formation energy", "method": {"name": "r²SCAN+rVV10", "program": "dft", "known_error": "On compounds of Pa to Cm in our tests, with or without rVV10, it missed over 50 measured formation enthalpies by 0.07 to 0.08 eV per atom and 147 volumes by 2.2% on average."}, "notes": ["A learned potential took the relaxation's first steps, and DFT finished it. No distortion of lower symmetry was looked for, except any that an order of spins or orbitals brings, so the crystal may be unstable against one.", "The values with spin–orbit coupling rest on a further run, with no atom moved and the spins started along c. All the others leave it out. With Pa to Cm we haven't tested the coupling's effect on the formation energy against measurement, and it can differ much between functionals and between programs.", "The hull is built from a list of measured and predicted phases of these elements, in the same method. Most of those were relaxed by a learned potential and then loosely by DFT, which in a few left the potential's cell as it was.", "In our tests the cohesive energies of Th to Cm missed by up to 1 eV per atom.", "The density takes Pu's mass number as 244.", "A label such as Cl1 counts that element's sites, in the structure's order.", "The formation energy is relative to bcc Li, hcp Cd, distorted δ-Pu (not its usual form, antiferromagnetic in r²SCAN+rVV10, unlike the real metal) and Cl₂ molecules.", "Our list of phases has no other structure of this formula, so none was compared.", "A partly filled 5f shell has several states in r²SCAN, and a calculation can end in one that is up to 0.1 eV per atom above the lowest, with another gap and another ranking of the magnetic orders.", "The moments on plutonium are the spins alone, without the orbital moment, which opposes the spin and is usually as large or larger. The real moments on plutonium, and their order, may be quite different, or they may vanish.", "Plutonium has no stable isotope, so this crystal is radioactive.", "r²SCAN+rVV10 can choose the wrong magnetic order, or give one to a crystal that really has none."], "caution": "Some of these results are doubtful; see the notes after them.", "values": {"formation_energy_eV_per_atom": -1.916, "energy_above_hull_meV_per_atom": 46, "cohesive_energy_eV_per_atom": 3.48, "band_gap_eV": 1.06, "gap_is_direct": false, "least_direct_gap_eV": 1.12, "density_g_per_cm3": 3.79, "volume_Å3_per_atom": 23.91, "magnetic_order": "ferromagnetic", "kind_of_order_is_decided_in_this_method": false, "net_moment_μB_per_formula_unit": 4.0, "formation_energy_with_spin_orbit_eV_per_atom": -1.927, "band_gap_with_spin_orbit_eV": 1.24, "dimensions_of_bonding": 3, "is_polar": false, "nearest_neighbours_Å": {"Li–Cl": 2.43, "Cd–Cl": 2.51, "Pu–Cl": 2.57}, "neighbours": {"Li": "6 Cl (2 at 2.43, 2 at 2.63 and 2 at 2.72 Å) [LiCl₆ octahedron, uneven bonds, angles 74 to 100°]", "Cd": "6 Cl (2 at 2.51 and 4 at 2.70 Å) [CdCl₆ octahedron, angles 83 to 97°]", "Pu": "6 Cl (2 at 2.57 and 4 at 2.62 Å) [PuCl₆ octahedron, angles 86 to 94°]", "Cl1": "2 Li at 2.43 Å and 1 Cd at 2.51 Å", "Cl2": "1 Pu at 2.57 Å and 2 Li at 2.72 Å", "Cl3": "1 Pu at 2.62 Å, 1 Li at 2.63 Å and 1 Cd at 2.70 Å"}, "shortest_distances_of_other_pairs_Å": {"Li–Li": 3.52, "Cd–Pu": 3.94}, "lowest_mixture_of_other_formulas": [{"formula": "PuCl4", "space_group": "C2/c", "share_of_atoms": 0.417, "formation_energy_eV_per_atom": -2.151, "structure_is_by_analogy": true}, {"formula": "LiCl", "space_group": "Fm-3m", "share_of_atoms": 0.333, "formation_energy_eV_per_atom": -2.126, "structure_is_from": "the Materials Project"}, {"formula": "CdCl2", "space_group": "R-3m", "share_of_atoms": 0.25, "formation_energy_eV_per_atom": -1.429, "structure_is_from": "the Materials Project"}], "energy_above_that_mixture_meV_per_atom": 46}, "structure": {"cell": {"a": 5.909, "b": 7.881, "c": 6.167, "beta": 92.78}, "sites": [["Li", "2i", 0, 0.2234, 0], ["Cd", "1g", 0.5, 0, 0.5], ["Pu", "1h", 0.5, 0.5, 0.5], ["Cl", "2m", 0.2281, 0, 0.1735], ["Cl", "2n", 0.2256, 0.5, 0.1632], ["Cl", "4o", 0.2643, 0.2566, 0.6706]], "relaxed_in": "r²SCAN+rVV10", "before_relaxation": {"source": "a calculated one from the Alexandria database", "space_group": "P2/m", "cell": {"a": 6.234, "b": 7.893, "c": 6.361, "beta": 96.27}, "sites": [["Li", "2i", 0, 0.2293, 0], ["Cd", "1g", 0.5, 0, 0.5], ["Pu", "1h", 0.5, 0.5, 0.5], ["Cl", "2m", 0.2101, 0, 0.187], ["Cl", "2n", 0.2065, 0.5, 0.1791], ["Cl", "4o", 0.2904, 0.2627, 0.6801]]}}, "notes_on_the_results": {"notes": ["Through its 6 Cl, Li shares edges with 2 Li, and corners with 4 Cd and 4 Pu. Through its 6 Cl, Cd shares edges with 2 Pu, and corners with 8 Li. Through its 6 Cl, Pu shares edges with 2 Cd, and corners with 8 Li.", "The magnetic order is undecided, since the lowest states are too close to rank with confidence.", "The band gap is indirect, from Γ to the zone-boundary point k = (0.5, 0.5, 0). Both edges of the gap belong to the majority spin. The least direct gap within one spin lies at a point near k = (0.25, 0.5, 0.28). r²SCAN puts the filled 5f levels of plutonium too high and the empty ones too low, so the real gap may be much wider than r²SCAN's, as it was by 1.5 to 2 eV in our tests of three dioxides. Here k is in the reciprocal axes of the conventional cell."]}, "run_times": {"relaxation_and_ground_state": ["The learned potential PET-OMat, first guess at the structure, which DFT may not use (12 atoms): 7 s on 4 vCPUs (AMD EPYC).", "r²SCAN+rVV10 single point, 3 runs (12 atoms, spin-polarised): from 43 s (36 k-points, light settings) to 64 s (36 k-points) on 4 vCPUs (Intel Xeon), summing to 2.5 min.", "r²SCAN+rVV10 single point, 14 runs (spin-polarised): from 12 s (24 atoms, 16 k-points, light settings) to 2.2 min (24 atoms, 72 k-points) on 16 vCPUs, summing to 8.7 min.", "r²SCAN+rVV10 relaxation, 2 runs (12 atoms, 36 k-points, spin-polarised): 45 s (2 steps) and 83 s (13 steps) on 16 vCPUs.", "r²SCAN+rVV10 single point with band energies, 4 runs (12 atoms, spin-polarised): from 25 s (144 k-points, bands at 48 k-points) to 63 s (144 k-points, bands at 30 k-points) on 16 vCPUs, summing to 3.2 min.", "r²SCAN+rVV10+SOC single point with band energies, 2 runs (12 atoms, 24 k-points): 2.8 min (with a search for the band edges over many further k-points) and 2.8 min (bands at 17 k-points) on 16 vCPUs.", "Together these used 5.4 vCPU-hours."]}}